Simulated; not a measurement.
{"formula": "CuMoO4", "space_group": "P-1", "property": "core-level shift in X-ray photoemission", "of": {"line": "Cu 2p", "reference": "copper, in space group 225"}, "method": {"name": "r²SCAN without spin–orbit coupling, with a core electron lifted to the lowest empty level on one atom in a supercell of 48 atoms, and the valence electrons relaxed (ΔSCF). Our own script subtracts the reference crystal's result", "program": "VASP 6.6.1, with our DFT code and pydefect 0.10.1 for a charged supercell's images", "known_error": "Our only tests on magnets were ten lines of Fe, Co, Ni, NiO, Co₃Sn₂S₂, CuBi₂O₄ and VN (to which r²SCAN gives moments), of which divalent Cu's lay 1.9 eV below the measured one with the electron lifted as here, and the others from 0.7 below to 0.4 above, while in ionic oxides without moments most lines were about 1 eV too high."}, "notes": ["Counted from the valence band's top, as the known error's measurements of such crystals are too, a shift tells as much of that top as of the atom's charge. Counted from the Fermi level, as most spectra are, the line would lie higher by up to that top's real distance from the conduction band. The top is r²SCAN's, whose error differs between kinds of state, so a small shift between two crystals with unlike tops may be the functional's.", "A positive shift is a higher binding energy than the reference's. The initial-state part is from the level's depth in the ground state, and the screening part is positive where the hole is screened less well than in the reference. Satellites, vibrations and surfaces are left out.", "The reference was calculated at its measured structure.", "The remaining notes are on the crystal's structure and ground state.", "A non-collinear magnetic order, of which none was calculated, may be lower.", "r²SCAN can choose the wrong magnetic order, or give one to a crystal that really has none."], "caution": "Some of these results are doubtful; see the notes after them.", "structure": {"cell": {"a": 4.743, "b": 4.86, "c": 5.881, "alpha": 88.53, "beta": 80.57, "gamma": 86.95}, "sites": [["Cu", "2i", 0.011, 0.2476, 0.3465], ["Mo", "2i", 0.464, 0.2565, 0.8247], ["O", "2i", 0.2337, 0.9027, 0.3795], ["O", "2i", 0.2482, 0.4317, 0.6466], ["O", "2i", 0.2807, 0.9543, 0.9085], ["O", "2i", 0.2885, 0.4261, 0.1225]], "relaxed_in": "r²SCAN", "starting_structure": "a measured one from the Crystallography Open Database"}, "values": {"binding_energy_from_the_valence_band_top_eV": 930.74, "binding_energy_shift_eV": -1.96, "initial_state_part_eV": -0.69, "screening_part_eV": -1.27, "counted_from": "the valence band's top", "reference_counted_from": "the Fermi level"}, "ground_state": {"method": "r²SCAN", "program": "our DFT code", "energy_above_hull_meV_per_atom": 0, "magnetic_order": "antiferromagnetic"}, "notes_on_the_results": {"notes": ["Divalent Cu's line probably comes out about 2 eV too low, so even the shift's sign may be wrong.", "The spins were started in the crystal's antiferromagnetic order. The reference, copper, is calculated with no moments allowed, so any shift includes what the moments themselves do. The calculated moment on Cu, if it is real, would split the line into a multiplet. That is left out, since the level is averaged over both spins, so a spectrum's tallest peak may lie elsewhere. The hole changes its atom's valence moment from 0.7 to 0.0 μB. A real line then has satellites, and this is the energy of its best screened part.", "In r²SCAN, whose gaps are usually too narrow, the hole pulls an empty level down to the valence band, and electrons fall into it. That makes the energy less sure than usual. With the core electron taken out, the supercell's charge then spreads through that band, and a point charge's correction for its periodic images doesn't apply. So the energy is a neutral supercell's, in which the core electron stays, and which has no such correction. That stands for photoemission with the lowered level filled, since taking an electron from the valence band's top, far from the hole, costs nothing on this scale. If a real hole pulls such a level down too, its line has satellites, and this is the energy of its best screened part.", "The level's depth is from the crystal's own cell, and the screening part from two runs of the supercell with the same settings, with the hole and without. There the hole's atom is a species of its own, and the others may have softer PAW files. The neutral supercell was run beside a charged one, and is taken since its energy is lower than that one's with the correction. Its valence band's top is placed by a further run of the crystal's own cell, with the other atoms' PAW files.", "The remaining notes are on the crystal's structure and ground state.", "Without a U, the gap in r²SCAN of a compound with moments on an open d shell can be several times too narrow."]}, "run_times": {"this_property": ["Our DFT code, PBEsol+U DFPT permittivity and Born charges with their ground state (24 atoms, 72 k-points, 288-point k-mesh for the field's response in a reduced basis, spin-polarised): 5.8 min on 32 vCPUs (AMD EPYC).", "pydefect, image-charge correction: 2 s on 4 vCPUs (Intel Xeon).", "Its runs, timed or not, include those on its reference."]}}